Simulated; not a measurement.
{"formula": "LaAu2(SO4)4", "space_group": "C2/m", "property": "refractive index and optical absorption", "method": {"name": "r²SCAN by independent particles, moved to HSE06's gap, without excitons, local fields, phonons or spin–orbit coupling", "program": "dft", "known_error": "We have no test on magnets, and in our tests on 54 other crystals with direct gaps over 1.2 eV, it missed the refractive index measured below the gap by 3% on average."}, "notes": ["The onsets share the error of HSE06's gap. We have no test on such magnets, and in our tests on 44 magnetic insulators of 3d metals HSE06 missed the measured gap by 0.7 eV on average.", "Coordinates of k are in the reciprocal axes of the conventional cell.", "The remaining notes are on the crystal's structure and ground state.", "r²SCAN can choose the wrong magnetic order, or give one to a crystal that really has none."], "caution": "Some of these results are doubtful; see the notes after them.", "values": {"refractive_index_at_long_wavelengths": 1.8, "electronic_permittivity": 3.25, "refractive_index_at_589_nm": 1.93, "refractive_index_at_589_nm_by_polarisation": {"at 13° from a": 1.69, "at 32° from c": 1.94, "along b": 2.12}, "birefringence_at_long_wavelengths": 0.215, "birefringence_at_589_nm": 0.431, "abbe_number": null, "onset_of_direct_absorption_at_1_per_μm_eV": 2.13, "onset_above_band_gap_eV": 0.09, "onset_of_direct_absorption_at_10_per_μm_eV": 4.03, "direct_absorption_at_589_nm_per_μm": 0, "efficiency_of_an_ideal_solar_cell_0.5_μm_thick_by_direct_absorption_percent": 3.9}, "structure": {"cell": {"a": 9.143, "b": 9.056, "c": 8.73, "beta": 108.98}, "sites": [["La", "2a", 0, 0, 0], ["Au", "2c", 0, 0, 0.5], ["Au", "2d", 0, 0.5, 0.5], ["S", "8j", 0.1683, 0.2519, 0.736], ["O", "8j", 0.0246, 0.3502, 0.675], ["O", "8j", 0.1397, 0.1632, 0.8626], ["O", "8j", 0.1795, 0.1589, 0.6001], ["O", "8j", 0.1934, 0.1572, 0.207]], "relaxed_in": "r²SCAN", "starting_structure": "a guess, made by putting other elements into another crystal's structure, and relaxing or resizing it with learned potentials"}, "ground_state": {"method": "r²SCAN", "program": "dft", "energy_above_hull_meV_per_atom": 3, "magnetic_order": "ferromagnetic", "kind_of_order_is_decided_in_this_method": false}, "notes_on_the_results": {"notes": ["Every transition is moved up by 1.20 eV, which makes the least direct gap 2.12 eV, as in HSE06. The band gap in HSE06 is 2.04 eV, and without phonons nothing is absorbed between the two.", "The transition across r²SCAN's least direct gap, at the zone-boundary point k = (0.5, 0.5, −0.5), is weak: its Kane energy 2|p|²/m is 0.02 eV, as a mean over polarisations. The first transition at that point whose mean Kane energy is 1 eV or more lies 2.11 eV higher.", "Some polarisation reaches 1 per μm at 2.12 eV, but from 2.28 to 3.57 eV none does, and only at 3.98 eV do they all. The first polarisation lies along b and the last at 23° from a, 90° apart. In between, the strongest absorption falls back to 0.00 per μm, at 2.43 eV.", "Up to 9 eV, the mean ε₂, smoothed, has peaks of 4.9 at 4.3 eV, 1.6 at 5.9 eV, 0.87 at 6.5 eV and 1.3 at 7.3 eV.", "The mean index rises by 0.0166 from 656 to 486 nm, for an Abbe number of 56.0, which doesn't count, since the crystal absorbs at or near those wavelengths.", "Sunlight (AM1.5G) offers 13.7 mA/cm² above the band gap of 2.04 eV, of which a film 500 nm thick on a mirror, with no reflection at its front, absorbs 2.5 by direct transitions. With only the radiative loss of a perfect absorber with that gap, a film's efficiency would be 3.9%. That is as uncertain as the absorption near the edge.", "The shift exceeds the gap that it corrects, so the strength of the absorption near the edge is uncertain. Where that absorption is strong, the index is uncertain too, even at long wavelengths. In a magnet one shift for all transitions is crude, and those within an ion's own shell, which colour many such crystals, are missing. Local fields, which are strong in a molecule or a molecular ion, would lower the index most along its bonds, and can halve the birefringence. If p, d or f levels of Au form a band edge, spin–orbit coupling mixes them, which can brighten a weak or forbidden transition, though not one that parity forbids, and can shrink the spread between polarisations. r²SCAN misplaces the f levels of La, so the transitions from or to them are unreliable.", "A weaker band lies below the main absorption, and the onset at 1 per μm may be either's.", "The remaining notes are on the crystal's structure and ground state.", "The magnetic order is undecided, since the lowest states are too close to rank with confidence.", "The gap depends on the order: in r²SCAN and on the same k-points, another state, with opposed spins and no net moment, has a gap that is 0.05 eV wider.", "Without a U, the gap in r²SCAN of a compound with moments on an open d shell can be several times too narrow."]}, "run_times": {"this_property": ["HSE06 single point with band energies (23 atoms, 30 k-points, bands at 6 k-points, spin-polarised): 70 s on 16 vCPUs (AMD EPYC).", "r²SCAN single point with independent-particle optics, 2 runs (23 atoms, 128 k-points, spin-polarised): 59 s (1 k-point for the optics, 43 empty bands) and 12 min (84 empty bands) on 16 vCPUs (AMD EPYC).", "Together these used 3.9 vCPU-hours."]}}